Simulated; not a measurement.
{"formula": "Y4PdGe3", "space_group": "Pmm2", "property": "optical response and colour of a metal", "method": {"name": "r²SCAN", "program": "dft", "known_error": "In our tests on 21 metals, its reflectance near 633 nm missed the measured one by 4 percentage points in the median, but by 19 to 28 in copper, TiN and AuAl₂, and in an earlier test by 38 in VN."}, "notes": ["The spectrum is that of independent particles, without local fields or spin–orbit coupling. The free electrons' damping isn't calculated, but taken as 0.1 eV. The transitions between bands are smeared by 0.1 eV, and their lifetimes, which would smooth peaks and dips, are left out.", "A reflectance is a flat surface's at normal incidence, and the colour is that of its mirror reflection in daylight. They and ε are means over polarisations. The film is free-standing and has that mean ε, and the sunlight is AM1.5G. The sphere is far smaller than the wavelength, and a value for a range is a mean over photon energy.", "The lowest plasmon is taken as the first energy at which ε₁ rises through zero with an ε₂ under 2, or under 5 if that zero is sharp. The strongest peak of energy loss can lie far higher. Over 8 eV ε₁ often grazes zero, so the plasmon can be many eV wide, and another zero could have counted. Its energy hasn't been tested against measurement."], "values": {"unscreened_plasma_energy_of_free_electrons_eV": 2.75, "least_unscreened_plasma_energy_over_polarisations_eV": 1.62, "polarisation_of_plasmon_and_onset": "along a", "lowest_plasmon_eV": 14.33, "interband_onset_eV": null, "reflectance_percent": {"450 nm": 41, "550 nm": 43, "633 nm": 48, "650 nm": 48}, "permittivity_at_633_nm": {"ε1": 1.4, "ε2": 16}, "interband_ε2": {"0.5 eV": 49, "0.75 eV": 39, "1 eV": 27, "1.25 eV": 21, "1.5 eV": 18, "2 eV": 15, "3 eV": 12, "5 eV": 8.5}, "colour_CIELAB": {"L*": 72, "a*": 4, "b*": 3, "C*": 5}, "sunlight_absorbed_by_an_opaque_piece_percent": 49, "daylight_through_a_10_nm_film_percent": 34, "width_of_hyperbolic_range_eV": 0.0, "absorption_of_a_small_sphere_in_water_um2_per_um3": {"400 to 700 nm": 17, "700 to 1350 nm": 6.6}, "mean_interband_ε2_from_800_to_2500_nm": 29}, "structure": {"cell": {"a": 4.062, "b": 4.169, "c": 10.841}, "sites": [["Y", "1a", 0, 0, 0], ["Y", "1b", 0, 0.5, 0.4973], ["Y", "1c", 0.5, 0, 0.7211], ["Y", "1d", 0.5, 0.5, 0.225], ["Pd", "1a", 0, 0, 0.2778], ["Ge", "1b", 0, 0.5, 0.7752], ["Ge", "1c", 0.5, 0, 0.4454], ["Ge", "1d", 0.5, 0.5, 0.9414]], "relaxed_in": "r²SCAN", "starting_structure": "a calculated one from the Alexandria database"}, "ground_state": {"method": "r²SCAN", "program": "dft", "energy_above_hull_meV_per_atom": 70, "magnetic_order": "none"}, "notes_on_the_results": {"notes": ["The free electrons' plasma energy is 2.75 eV (3.7 along a, 2.6 along b and 1.6 along c). The plasmon is given for light polarised along a, where the crystal conducts best. That polarisation's ε₁ first rises through zero at 1.69 eV, but with an ε₂ of 13 that is too damped to count as a plasmon. The lowest zero that is sharp, or has little loss, is the plasmon at 14.33 eV.", "For light polarised along a, the ε₂ of the transitions between bands is already over 1 at 0.3 eV, the lowest energy that is looked at, so no onset is given. A clear window, in which it stays under 1 just above the plasmon, is looked for only where the plasmon lies under 5 eV.", "At 633 nm, depending on the polarisation, it reflects 49% along a, 44% along b and 50% along c, a contrast of 5 points by the unrounded values.", "The absorption of a small sphere of it in water has no strong, clear peak between 0.5 and 5 eV, but rises to 56 μm² per μm³ by 5 eV. The sphere's plasmon needs ε₁ near −3.5 and a small ε₂.", "From 0.3 eV, the lowest energy that is looked at, to 1.68 eV, ε₁ is negative for one polarisation and positive for another, and that is the widest of several such stretches. But to count as hyperbolic it has to be larger in size than ε₂ in both, and no such range is 0.05 eV wide. Within that stretch it comes nearest at 0.32 eV, where ε is −81 + 103i along a, −23 + 70i along b and 43 + 55i along c."]}, "run_times": {"this_property": ["r²SCAN single point with independent-particle optics (8 atoms, 336 k-points, 168-point k-mesh for the optics, 130 bands, k·p interpolation between the k-points): 85 s on 4 vCPUs (AMD EPYC)."]}}